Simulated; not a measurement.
{"formula": "Cs6CdS4", "space_group": "P6_3mc", "property": "electric field gradients and quadrupole couplings", "method": {"name": "r²SCAN+rVV10", "program": "dft", "known_error": "In our tests on 74 crystals, 83 quadrupole couplings of various elements lay typically 10% from the measured ones, and within 25% four times in five, though small ones can be far off."}, "notes": ["The gradients are for atoms at rest. Vzz is the tensor's principal value of largest size. A coupling is the size of eQVzz/h, for the isotope's tabulated quadrupole moment Q (Stone, IAEA, INDC(NDS)-0833, 2021). A site's number counts its element's sites in the structure's order.", "The remaining notes are on the crystal's structure and ground state.", "The gap in r²SCAN+rVV10 is typically 20 to 30% too narrow, by our tests."], "values": {"sites": {"Cs1": {"Vzz_1e21_V_per_m2": 9.23, "asymmetry": 0.55, "isotope": "133Cs", "quadrupole_coupling_size_MHz": 0.765, "highest_NQR_line_MHz": 0.159}, "Cs2": {"Vzz_1e21_V_per_m2": -9.46, "asymmetry": 0.05, "isotope": "133Cs", "quadrupole_coupling_size_MHz": 0.785, "highest_NQR_line_MHz": 0.168}, "Cd": {"Vzz_1e21_V_per_m2": 0.58, "asymmetry": 0.0}, "S1": {"Vzz_1e21_V_per_m2": 5.47, "asymmetry": 0.0, "Vzz_axis": "along c (towards a neighbouring Cd)", "isotope": "33S", "quadrupole_coupling_size_MHz": 9.19, "highest_NQR_line_MHz": 4.59}, "S2": {"Vzz_1e21_V_per_m2": 6.9, "asymmetry": 0.13, "Vzz_axis": "towards a neighbouring Cd", "isotope": "33S", "quadrupole_coupling_size_MHz": 11.6, "highest_NQR_line_MHz": 5.81}}}, "structure": {"cell": {"a": 10.709, "c": 8.299}, "sites": [["Cs", "6c", 0.1465, 0.8535, 0], ["Cs", "6c", 0.4698, 0.5302, 0.3168], ["Cd", "2b", "1/3", "2/3", 0.7033], ["S", "2b", "1/3", "2/3", 0.0169], ["S", "6c", 0.1993, 0.8007, 0.6085]], "relaxed_in": "r²SCAN+rVV10", "starting_structure": "a calculated one from the Alexandria database"}, "ground_state": {"method": "r²SCAN+rVV10", "program": "dft", "energy_above_hull_meV_per_atom": 0, "magnetic_order": "none"}, "notes_on_the_results": {"notes": ["By Löwdin's projections, S1's p orbital along the axis of Vzz holds 1.59 electrons, and the two across it 1.63 each on average; S2's p orbital along the axis of Vzz holds 1.58 electrons, and the two across it 1.64 each on average. These counts move charge from anions to cations, so they compare only between sites with like neighbours, and to about 0.03 electron. In our tests an imbalance of under 0.2 electron followed the gradient poorly."]}, "run_times": {"this_property": ["r²SCAN+rVV10 single point with electric field gradients (22 atoms, 80 k-points): 16 s on 16 vCPUs (AMD EPYC).", "r²SCAN+rVV10 single point (22 atoms, 80 k-points): 30 s on 16 vCPUs (Intel Xeon).", "Together these used 12 vCPU-minutes."]}}